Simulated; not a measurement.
{"material": "amorphous C₅₆H₂₈Si₁₁O₅ at 1.690 g/cm³", "nominal_atomic_percent": {"C": 56.0, "H": 28.0, "O": 5.0, "Si": 11.0}, "how_its_cells_were_made": "Learned potentials (NEPs) cooled 6 melts of about 121 atoms (starting temperature 4000 K) at 8.8 to 35 K/ps, at the stated density. Of several coolings of each, the amorphous one of lowest energy was annealed by the learned potential PET-MAD. The amorphous ones were 4 from NEP89 and 1 from the NEP fitted to PBEsol. VASP, in r²SCAN+rVV10 without spin, then relaxed each glass's atoms at 0 K. Springs hindered gas molecules from forming while it was hot, and O from bonding to C or H. The density is an input. So fast a quench leaves far more dangling bonds than a real film has, and the composition may really crystallise or unmix.", "remarks": ["Some of these results are doubtful; see the notes after them."], "cell": "Number 3 of 5. One cell's values scatter about the glass's.", "atoms_in_the_cell": {"C": 68, "H": 34, "O": 6, "Si": 13}, "structure": {"method": "A learned potential's quench, last relaxed in r²SCAN+rVV10 by our DFT code.", "cubic_cell_side_angstrom": 10.884, "positions_angstrom": {"C": [[9.62, 10.32, 0.34], [5.68, 0.73, 1.0], [6.89, 10.11, 4.94], [8.36, 9.17, 9.43], [6.44, 2.39, 5.26], [9.17, 3.4, 7.08], [3.53, 6.3, 2.62], [0.86, 0.99, 7.23], [3.72, 8.15, 4.24], [6.06, 1.16, 10.57], [7.95, 7.72, 1.94], [7.97, 8.35, 5.86], [1.6, 3.72, 7.8], [6.1, 3.67, 4.84], [8.58, 4.33, 10.74], [2.22, 5.48, 0.24], [8.7, 1.3, 5.75], [4.29, 5.38, 9.93], [1.59, 4.87, 10.05], [4.56, 10.38, 3.38], [5.59, 5.87, 9.74], [5.7, 4.79, 7.58], [4.39, 4.27, 7.72], [6.19, 6.64, 10.77], [4.83, 9.15, 4.05], [3.66, 4.65, 8.9], [7.8, 1.68, 8.11], [2.56, 2.74, 7.19], [2.26, 1.39, 7.27], [8.7, 9.24, 10.84], [1.04, 8.95, 0.84], [3.6, 5.72, 0.24], [6.1, 8.98, 4.67], [2.92, 1.11, 1.96], [0.06, 0.04, 7.9], [7.02, 4.58, 4.35], [8.5, 10.25, 8.46], [9.71, 3.99, 0.87], [9.59, 10.57, 7.53], [8.01, 9.77, 5.77], [8.86, 10.77, 6.27], [7.97, 8.24, 0.6], [6.87, 7.84, 5.14], [6.68, 0.41, 4.31], [6.87, 6.68, 2.25], [7.55, 1.57, 4.71], [6.26, 5.57, 8.55], [7.47, 8.14, 9.22], [4.37, 6.18, 1.39], [7.74, 2.51, 9.28], [8.52, 2.17, 7.0], [9.65, 5.2, 0.36], [2.95, 7.73, 2.91], [7.2, 7.55, 10.48], [8.93, 7.97, 2.83], [0.32, 10.16, 0.18], [5.86, 1.31, 2.21], [2.72, 10.17, 9.22], [9.21, 4.13, 8.27], [3.18, 10.61, 2.68], [2.29, 4.41, 8.96], [5.71, 6.53, 1.24], [7.04, 2.1, 10.46], [1.9, 7.48, 6.71], [7.42, 0.25, 8.36], [8.53, 3.67, 9.39], [3.81, 3.37, 6.79], [5.6, 0.49, 3.36]], "H": [[1.37, 6.78, 6.06], [1.61, 5.75, 1.09], [2.09, 0.97, 1.25], [1.31, 4.5, 7.07], [9.64, 1.61, 5.27], [5.26, 10.61, 1.05], [1.89, 7.6, 3.16], [3.73, 1.46, 1.34], [0.44, 8.56, 1.66], [9.7, 3.77, 6.21], [6.32, 4.49, 6.76], [9.78, 5.05, 8.32], [9.73, 8.65, 2.59], [7.98, 2.08, 3.84], [2.63, 6.91, 7.3], [8.76, 7.74, 6.3], [7.4, 2.53, 0.5], [1.1, 8.11, 0.12], [9.65, 2.81, 3.25], [6.32, 2.29, 2.32], [5.8, 1.9, 5.99], [1.17, 7.93, 7.39], [9.39, 0.29, 10.55], [2.72, 5.58, 2.56], [0.69, 3.24, 8.15], [6.95, 7.95, 8.29], [7.58, 4.48, 0.28], [0.32, 1.6, 6.51], [8.04, 4.23, 4.16], [0.53, 4.69, 10.08], [10.06, 6.19, 0.32], [8.96, 7.53, 3.82], [7.29, 5.88, 8.43], [7.4, 5.72, 2.05]], "O": [[1.13, 3.28, 2.49], [1.5, 9.71, 5.04], [3.44, 3.34, 3.84], [1.67, 1.43, 4.33], [3.67, 9.78, 6.58], [0.24, 10.65, 2.96]], "Si": [[2.33, 2.4, 3.18], [3.54, 0.05, 7.75], [2.84, 9.1, 1.55], [3.99, 9.54, 10.29], [10.55, 0.42, 1.57], [4.26, 4.0, 5.12], [5.67, 0.07, 9.09], [6.51, 6.34, 4.09], [2.71, 8.79, 5.69], [0.99, 10.4, 9.41], [1.63, 10.76, 3.83], [4.28, 6.28, 4.34], [10.5, 2.8, 2.03]]}}, "density": {"method": "It's an input.", "g_per_cm3": 1.69}, "pressure": {"method": "The static pressure at that density, in r²SCAN+rVV10 by our DFT code.", "known_error": "It was within 1.5 GPa of VASP's in 19 films. It depends on the quench, and isn't a prediction of a deposited film's stress.", "gpa": -0.2}, "thermal_conductivity": {"method": "Calculated by the harmonic theory of Allen and Feldman, in r²SCAN+rVV10 without spin, by our plane-wave PAW DFT code. That relaxed the cell's atoms again at its volume, to 0.003 eV/Å, and found its force constants by perturbation theory, at 500 eV and the k-point (¼, ¼, ¼). They were interpolated to 4×4×4 wavevectors. The long-ranged forces of the Born charges are left out in this cell, where the filled and empty levels at that k-point, which may be a defect's, lie within 0.5 eV, and the levels there are smeared by 0.05 eV. A mode's diffusivity sums its couplings to the others by the heat flux, and we gave that sum's delta function a Gaussian's standard deviation of 2.2 meV, which is four spacings of the lower half of the modes. The modes have Bose–Einstein statistics, and the structure is frozen at every temperature. Anharmonicity, the long free paths of sound waves, any electrons' heat and a film's interfaces are left out.", "known_error": "It failed its check, and can read far too low. For 17 films of silicon nitride, silicon and carbon at room temperature, it gave a median 0.7 of the measured value, and 0.4 to 1.0 for eight in ten. It told them apart no better than one constant does. Hydrogenated silicon came out at a third of the measured value, and a bulk diamond-like carbon at under a tenth. Three carbon films read 0.8 to 1.5 at room temperature, and 0.4 to 0.9 at 100 K.", "at_300_k_w_per_m_k": 0.694, "along_x_y_and_z_at_300_k_w_per_m_k": [0.711, 0.592, 0.779], "by_temperature_w_per_m_k": {"100 K": 0.3, "150 K": 0.441, "200 K": 0.548, "250 K": 0.63, "300 K": 0.694, "400 K": 0.782, "500 K": 0.839, "600 K": 0.876}}, "notes_on_the_results": {"remarks": ["1 of the 6 melts ended with crystallites or stacked layers, and is left out."]}, "run_times": ["r²SCAN+rVV10 relaxation, perturbation theory and Allen–Feldman sums in our DFT code (121 atoms): 493 s on 16 vCPUs (AMD EPYC)."]}